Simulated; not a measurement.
{"formula": "Lu2WO6", "space_group": "C2/c", "property": "band gap", "method": {"name": "HSE06, without phonons or spin–orbit coupling, but for the values that name the coupling", "program": "dft", "known_error": "In our tests on 25 oxides of early transition metals to which it gave 2 to 4 eV, HSE06 missed the measured gap, mostly an edge of absorption, by 0.4 eV on average, and was usually too wide."}, "notes": ["The change that spin–orbit coupling makes to the gap is from HSE06 made self-consistent with it.", "Coordinates of k are in the reciprocal axes of the conventional cell."], "caution": "The crystal's structure or ground state is in some doubt; see the notes after the results.", "structure": {"cell": {"a": 16.077, "b": 10.866, "c": 5.262, "beta": 107.94}, "sites": [["Lu", "4e", 0, 0.1043, 0.25], ["Lu", "4e", 0, 0.6359, 0.25], ["Lu", "8f", 0.1688, 0.1154, 0.8791], ["W", "8f", 0.1541, 0.3562, 0.4334], ["O", "8f", 0.0788, 0.4685, 0.4839], ["O", "8f", 0.0737, 0.2345, 0.5743], ["O", "8f", 0.0913, 0.0193, 0.0785], ["O", "8f", 0.1044, 0.2811, 0.1131], ["O", "8f", 0.237, 0.4508, 0.3608], ["O", "8f", 0.2314, 0.2932, 0.7412]], "relaxed_in": "r²SCAN", "starting_structure": "a calculated one from the Alexandria database"}, "values": {"band_gap_eV": 3.9, "gap_type": "indirect", "valence_top_at": "Γ", "conduction_bottom_at": "zone-boundary point k = (0.5, 0.5, −0.5)", "least_direct_gap_eV": 3.94, "least_direct_gap_at": "zone-boundary point k = (1, 0, 0)", "band_gap_with_spin_orbit_eV": 3.88, "gap_type_with_spin_orbit": "indirect, but nearly direct", "least_direct_gap_with_spin_orbit_eV": 3.9}, "ground_state": {"method": "r²SCAN", "program": "dft", "energy_above_hull_meV_per_atom": 23, "band_gap_eV": 2.73, "band_gap_with_spin_orbit_eV": 2.64, "magnetic_order": "none"}, "notes_on_the_results": {"notes": ["The remaining notes are on the crystal's structure and ground state.", "The crystal lies 23 meV per atom above another structure of this formula, a measured one (COD 7712111) in space group P2/c."]}, "run_times": {"this_property": ["HSE06 single point with band energies (36 atoms, 30 k-points, bands at 4 k-points): 47 s on 32 vCPUs (AMD EPYC).", "HSE06 single point with band energies (36 atoms, 12 k-points, bands at 2 k-points): 32 s on 16 vCPUs (AMD EPYC).", "HSE06+SOC single point with band energies (36 atoms, 12 k-points, bands at 2 k-points): 3.0 min on 32 vCPUs (AMD EPYC).", "Together these used 2.2 vCPU-hours."]}}